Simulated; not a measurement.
{"formula": "Ni6Ir2Ga", "space_group": "P-1", "property": "relaxed structure and formation energy", "method": {"name": "r²SCAN", "program": "dft", "known_error": "On magnetic metals in our tests, it missed measured formation enthalpies by 0.08 eV per atom and volumes by 2% on average. Its competing phases and elements may have used any of our builds. Put on one zero, their energies agreed within 0.13 meV per atom in nine of ten, but about one magnetic run in fifty ended in another state."}, "notes": ["A learned potential took the relaxation's first steps, and DFT finished it. No distortion of lower symmetry was looked for, except any that an order of spins or orbitals brings, so the crystal may be unstable against one.", "The values with spin–orbit coupling rest on a further run, with no atom moved and the spins started along c. All the others leave it out.", "The hull is built from a list of measured and predicted phases of these elements, in the same method. Most of those were relaxed by a learned potential and then loosely by DFT, which in a few left the potential's cell as it was.", "In our tests the cohesive energies of 22 transition metals missed by 0.4 eV per atom on average, and a compound carries its elements' errors in proportion.", "The states at the Fermi level are averaged over about 0.1 eV.", "A label such as Ni1 counts that element's sites, in the structure's order.", "The formation energy is relative to ferromagnetic fcc Ni, fcc Ir and α-Ga.", "Our list of phases has no other structure of this formula, so none was compared.", "r²SCAN can give a metal moments that are too large, or that the real one lacks, and can choose the wrong order."], "values": {"formation_energy_eV_per_atom": -0.075, "energy_above_hull_meV_per_atom": 58, "cohesive_energy_eV_per_atom": 5.08, "band_gap_eV": 0.0, "states_at_fermi_level_per_eV_per_atom": 1.03, "unenhanced_sommerfeld_coefficient_mJ_per_K2_per_mol_of_atoms": 2.42, "density_g_per_cm3": 12.62, "volume_Å3_per_atom": 11.79, "magnetic_order": "ferromagnetic", "kind_of_order_is_decided_in_this_method": true, "net_moment_μB_per_formula_unit": 4.13, "formation_energy_with_spin_orbit_eV_per_atom": -0.082, "band_gap_with_spin_orbit_eV": 0.0, "states_at_fermi_level_with_spin_orbit_per_eV_per_atom": 1.05, "dimensions_of_bonding": 3, "is_polar": false, "nearest_neighbours_Å": {"Ni–Ga": 2.45, "Ni–Ni": 2.47, "Ni–Ir": 2.51, "Ir–Ga": 2.56}, "neighbours": {"Ni1": "8 Ni at 2.49 to 2.60 Å, 2 Ir at 2.51 and 2.58 Å and 2 Ga at 2.51 and 2.62 Å [cuboctahedron]", "Ni2 and Ni4": "1 Ga at 2.45 to 2.51 Å, 7 Ni at 2.47 to 2.63 Å and 4 Ir at 2.56 to 2.63 Å [cuboctahedron]", "Ni3": "6 Ni at 2.50 to 2.67 Å, 4 Ir at 2.51 to 2.57 Å and 2 Ga at 2.53 and 2.54 Å [cuboctahedron]", "Ni5": "3 Ga (1 at 2.48, 1 at 2.55 and 1 at 2.63 Å), 8 Ni at 2.49 to 2.61 Å and 1 Ir at 2.54 Å [cuboctahedron]", "Ni6": "9 Ni at 2.47 to 2.60 Å, 2 Ir at 2.52 and 2.56 Å and 1 Ga at 2.59 Å [cuboctahedron]", "Ir1": "1 Ga at 2.56 Å, 8 Ni at 2.56 to 2.60 Å and 3 Ir (2 at 2.59 and 1 at 2.62 Å) [cuboctahedron]", "Ir2": "9 Ni at 2.51 to 2.63 Å and 3 Ir (2 at 2.59 and 1 at 2.62 Å) [cuboctahedron]", "Ga": "10 Ni at 2.45 to 2.63 Å, 1 Ir at 2.56 Å and 1 Ga at 2.70 Å [cuboctahedron]"}, "lowest_mixture_of_other_formulas": [{"formula": "Ni3Ga", "space_group": "Pm-3m", "share_of_atoms": 0.444, "formation_energy_eV_per_atom": -0.278, "structure_is_from": "the Materials Project"}, {"formula": "NiIr", "space_group": "I4_1/amd", "share_of_atoms": 0.444, "formation_energy_eV_per_atom": -0.021, "structure_is_from": "Alexandria"}, {"formula": "Ni", "share_of_atoms": 0.111}], "energy_above_that_mixture_meV_per_atom": 58}, "structure": {"cell": {"a": 5.174, "b": 6.726, "c": 6.734, "alpha": 86.29, "beta": 67.49, "gamma": 78.57}, "sites": [["Ni", "2i", 0.0268, 0.0511, 0.1698], ["Ni", "2i", 0.149, 0.2729, 0.8283], ["Ni", "2i", 0.2573, 0.5039, 0.4997], ["Ni", "2i", 0.3588, 0.7277, 0.1709], ["Ni", "2i", 0.4103, 0.8424, 0.4966], ["Ni", "2i", 0.4671, 0.9483, 0.8374], ["Ir", "2i", 0.1949, 0.3877, 0.1669], ["Ir", "2i", 0.3052, 0.6206, 0.8281], ["Ga", "2i", 0.0914, 0.1733, 0.5064]], "relaxed_in": "r²SCAN", "before_relaxation": {"source": "a calculated one from the Alexandria database", "space_group": "P-1", "cell": {"a": 5.215, "b": 6.774, "c": 6.808, "alpha": 86.44, "beta": 67.53, "gamma": 78.46}, "sites": [["Ni", "2i", 0.0293, 0.0521, 0.1692], ["Ni", "2i", 0.1472, 0.2729, 0.8302], ["Ni", "2i", 0.2551, 0.5027, 0.4998], ["Ni", "2i", 0.3589, 0.7266, 0.1696], ["Ni", "2i", 0.4092, 0.8405, 0.4962], ["Ni", "2i", 0.4686, 0.9472, 0.8349], ["Ir", "2i", 0.1958, 0.387, 0.1661], ["Ir", "2i", 0.3055, 0.6185, 0.8284], ["Ga", "2i", 0.0923, 0.1729, 0.5084]]}}, "run_times": {"relaxation_and_ground_state": ["The learned potential PET-OMat, first guess at the structure, which DFT may not use (18 atoms): 8 s on 4 vCPUs (Intel Xeon).", "r²SCAN single point, 53 runs: from 22 s (18 atoms, 48 k-points, spin-polarised) to 3.3 min (36 atoms, 140 k-points, spin-polarised, light settings) on 16 vCPUs, summing to 78 min.", "r²SCAN relaxation, 2 runs (spin-polarised, 5 steps): 2.5 min (18 atoms, 196 k-points) and 2.7 min (36 atoms, 112 k-points) on 16 vCPUs (Intel Xeon).", "r²SCAN single point, 2 runs (18 atoms, 240 k-points, spin-polarised, light settings): 9.7 to 11 min each on 16 vCPUs (Intel Xeon).", "r²SCAN single point with band energies, 2 runs (18 atoms, 480 k-points, spin-polarised): 3.2 min (bands at 284 k-points) and 3.6 min (bands at 285 k-points) on 16 vCPUs (Intel Xeon).", "r²SCAN single point with density of states (18 atoms, 96 k-points, 768-point k-mesh for the density of states, spin-polarised): 94 s on 16 vCPUs (Intel Xeon).", "r²SCAN+SOC single point with density of states (18 atoms, 96 k-points, 768-point k-mesh for the density of states): 7.0 min on 16 vCPUs (Intel Xeon).", "Together these used 32 vCPU-hours."]}}